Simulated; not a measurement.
{"formula": "Co3Ta4Se12", "space_group": "P-1", "property": "one free layer's structure and bands, and the energy to peel it off the crystal", "method": {"name": "r²SCAN+rVV10, with HSE06 for the gap that is marked so", "program": "dft", "known_error": "Layers with moments or a Hubbard U are all but untested against measurement, and in our tests of r²SCAN+rVV10 on others its exfoliation energies lay within the wide scatter of measurements for three crystals and 35% under the one measurement for a fourth, the gaps of 11 monolayers were on average a fifth narrower than tunnelling spectra give on a substrate (which itself narrows them), and the ionisation energies of three dichalcogenides were within 0.15 eV of the usual values on a substrate, so that with the narrow gaps their affinities came out 0.4 to 0.6 eV too large, while wide-gap BN's ionisation energy was 1.5 eV too small. Those tests were all without HSE06."}, "notes": ["Here k is in the reciprocal vectors of the layer's cell.", "The layer's other figures leave out spin–orbit coupling.", "The free layer keeps the order of spins that it has within the crystal, and no other was tried.", "The shortest contact between the crystal's layers is Se–Se.", "The layer was relaxed with about 14 Å of vacuum between its images, keeping its symmetry, and wasn't tested for distortions or unstable vibrations. Its cell is converged to about 0.3% by its stress, with any steps made between relaxations in fixed cells.", "The space group and the ground state are the bulk crystal's, as are the sizes of the errors in the later notes, though their warnings about the method hold for the layer too.", "The remaining notes are on the crystal's structure and ground state.", "r²SCAN's large moments can open a gap in a chalcogenide or pnictide of Fe, Co or Ni that is really a metal, as FeSe is, though a real gap may also be over twice as wide.", "r²SCAN+rVV10 can choose the wrong magnetic order, or give one to a crystal that really has none."], "caution": "Some of these results are doubtful; see the notes after them.", "values": {"exfoliation_energy_meV_per_Å2": 21.7, "exfoliation_energy_meV_per_atom": 70, "layer_band_gap_eV": 0.3, "layer_gap_is_direct": null, "layer_least_direct_gap_within_one_spin_eV": 0.32, "layer_least_direct_gap_at": "a point near k = (0.03, −0.12)", "layer_band_gap_hse06_eV": 0.52, "layer_band_gap_with_spin_orbit_eV": 0.31, "layer_ionisation_energy_eV": 5.54, "layer_electron_affinity_eV": 5.24, "layer_magnetic_order": "ferromagnetic", "layer_net_moment_μB_per_formula_unit": 1.0, "layer_thickness_between_outermost_nuclei_Å": 5.22, "layer_strain_when_freed_percent": {"least": -0.7, "greatest": 0.1}, "layer_spacing_in_the_crystal_Å": 6.57, "shortest_contact_between_layers_Å": 3.53}, "structure": {"free_layer": {"layer_group_in_its_standard_setting": "p-1", "cell": {"a": 3.404, "b": 17.883, "gamma": 93.25}, "columns": ["element", "x", "y", "height_Å", "moment_within_its_sphere_μB"], "atoms": [["Co", 0.8237, 0.7191, -1.193, -0.01], ["Co", 0.0, 0.0, 0.0, 1.12], ["Co", 0.1763, 0.2809, 1.193, -0.01], ["Ta", 0.3535, 0.8533, -0.642, -0.02], ["Ta", 0.2921, 0.5943, -0.562, 0.0], ["Ta", 0.7079, 0.4057, 0.562, 0.0], ["Ta", 0.6465, 0.1467, 0.642, -0.02], ["Se", 0.3364, 0.767, -2.611, 0.0], ["Se", 0.7799, 0.6063, -2.429, 0.0], ["Se", 0.8797, 0.933, -1.984, -0.01], ["Se", 0.2419, 0.4485, -1.257, 0.0], ["Se", 0.1322, 0.1102, -1.208, -0.01], ["Se", 0.6749, 0.2778, -0.505, 0.0], ["Se", 0.3251, 0.7222, 0.505, 0.0], ["Se", 0.8678, 0.8898, 1.208, -0.01], ["Se", 0.7581, 0.5515, 1.257, 0.0], ["Se", 0.1203, 0.067, 1.984, -0.01], ["Se", 0.2201, 0.3937, 2.429, 0.0], ["Se", 0.6636, 0.233, 2.611, 0.0]], "relaxed_in": "r²SCAN+rVV10"}, "bulk_crystal": {"cell": {"a": 3.409, "b": 6.787, "c": 17.963, "alpha": 89.08, "beta": 86.34, "gamma": 75.53}, "sites": [["Co", "1a", 0, 0, 0], ["Co", "2i", 0.2552, 0.8253, 0.7192], ["Ta", "2i", 0.2537, 0.0819, 0.4045], ["Ta", "2i", 0.3216, 0.0923, 0.1472], ["Se", "2i", 0.0234, 0.1874, 0.8906], ["Se", "2i", 0.1454, 0.1899, 0.5501], ["Se", "2i", 0.1516, 0.3911, 0.2336], ["Se", "2i", 0.2516, 0.7002, 0.9311], ["Se", "2i", 0.3751, 0.9158, 0.2777], ["Se", "2i", 0.397, 0.6355, 0.6071]], "relaxed_in": "r²SCAN+rVV10", "starting_structure": "a calculated one from the Open Quantum Materials Database"}}, "ground_state": {"method": "r²SCAN+rVV10", "program": "dft", "energy_above_hull_meV_per_atom": 0, "magnetic_order": "ferromagnetic", "kind_of_order_is_decided_in_this_method": false}, "notes_on_the_results": {"notes": ["The layer's gap comes out indirect, with its valence top at a point near k = (0.42, 0) and its conduction bottom at a point near k = (0.03, −0.19), but by under 0.1 eV, too little for the method to settle.", "In HSE06, by the DFT code, at the same positions and without spin–orbit coupling, the layer's gap is 0.52 eV. The crystal's gap in HSE06 is 0.37 eV.", "In the DFT code's r²SCAN+rVV10, the layer's gap is 0.31 eV with spin–orbit coupling and 0.30 eV without. The gaps alone don't show whether it has inverted the bands. The edges weren't searched for, so the gap with it may be narrower. The run with the coupling was started with the spins along the layer's normal.", "The remaining notes are on the crystal's structure and ground state.", "The crystal's relaxation began in space group C2/m with 19 atoms in the primitive cell, and didn't keep that symmetry.", "The magnetic order is undecided, since an order that lay near or below parallel spins in rougher runs has no final run on this structure.", "The ground state's band edges weren't searched for again with spin–orbit coupling, so its gap with that may be too wide."]}, "run_times": {"this_property": ["r²SCAN+rVV10 single point, 12 runs (spin-polarised): from 29 s (19 atoms, 18 k-points, cell with vacuum) to 8.3 min (76 atoms, 36 k-points) on 16 vCPUs, summing to 59 min.", "r²SCAN+rVV10 relaxation in a fixed cell, 5 runs (76 atoms, 6 k-points, spin-polarised, cell with vacuum): from 2.6 min to 7.3 min (both of those: 6 steps) on 16 vCPUs, summing to 26 min.", "r²SCAN+rVV10 single point with band energies, 7 runs (19 atoms, spin-polarised, cell with vacuum): from 68 s (18 k-points, bands at 53 k-points) to 3.2 min (18 k-points, bands at 62 k-points) on 16 vCPUs, summing to 16 min.", "HSE06 single point with band energies, 2 runs (19 atoms, 5 k-points, bands at 7 k-points, spin-polarised, cell with vacuum): 2.3 to 3.4 min each on 32 vCPUs (Intel Xeon).", "HSE06 single point with band energies, 4 runs (19 atoms, 18 k-points, spin-polarised): from 92 s to 3.7 min (both of those: bands at 7 k-points) on 16 vCPUs, summing to 9.8 min.", "PBEsol+U single point, 4 runs (19 atoms, spin-polarised): from 35 s (15 k-points) to 77 s (5 k-points, cell with vacuum) on 4 vCPUs (Intel Xeon), summing to 3.7 min.", "PBEsol+U search for the lowest filling of the orbitals, 2 runs (19 atoms, spin-polarised, light settings): 14 min (5 k-points, cell with vacuum) and 15 min (15 k-points) on 4 vCPUs (Intel Xeon).", "r²SCAN+rVV10+SOC single point with band energies (19 atoms, 12 k-points, bands at 19 k-points, cell with vacuum): 81 s on 16 vCPUs (AMD EPYC).", "Together these used 35 vCPU-hours."]}}